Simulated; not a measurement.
{"material": "amorphous Ge₃₀In₁₈Te₅₂", "nominal_atomic_percent": {"Ge": 30.0, "In": 18.0, "Te": 52.0}, "how_its_cells_were_made": "A learned potential (a NEP) cooled 6 melts of about 100 atoms (starting temperature 1200 K) at 0.7 to 2.1 K/ps, under 0.3 GPa, and another, PET-MAD, annealed them. VASP, in r²SCAN+rVV10 without spin, then relaxed each glass's atoms and volume at 0 K. The melts were cooled under a load, which was chosen to bring six trial glasses near their measured densities. So fast a quench leaves more disorder than a real glass has, and the composition may really crystallise or unmix.", "cells": 6, "density": {"method": "The volume that VASP's r²SCAN+rVV10 gave after the learned potential's quench.", "known_error": "It was about 4% under the measured density in 32 chalcogenide glasses and films.", "g_per_cm3": 5.66}, "thermal_conductivity": {"method": "Calculated by the harmonic theory of Allen and Feldman, in r²SCAN+rVV10 without spin, by our plane-wave PAW DFT code. That relaxed each cell's atoms again at its volume, to 0.003 eV/Å, and found its force constants by perturbation theory, at 300 eV and Γ. They were interpolated to 4×4×4 wavevectors, with the long-ranged forces of the Born charges. Those forces are left out in cells 1, 2, 4, 5 and 6, where the filled and empty levels at that k-point, which may be a defect's, lie within 0.5 eV, and the levels there are smeared by 0.05 eV. A mode's diffusivity sums its couplings to the others by the heat flux, and we gave that sum's delta function a Gaussian's standard deviation of 0.31 to 0.33 meV, which is four spacings of the lower half of the modes. The modes have Bose–Einstein statistics, and the structure is frozen at every temperature. Anharmonicity, the long free paths of sound waves, any electrons' heat and a film's interfaces are left out.", "known_error": "It usually reads low, and it failed its check on changes. For about 35 chalcogenide glasses and films at room temperature, it gave a median of about 0.75 of the measured value, and 0.6 to 1.15 for eight in ten. Most bulk selenides read about 0.7, as did Ge₂Sb₂Te₅, the best-measured film, while one laboratory's films and two Te-rich glasses mostly read high. It followed the changes among bulk Ge–Ga–Se glasses, but among like tellurides it did worse than assuming none. Other temperatures are unchecked, and many such glasses soften or crystallise below 600 K.", "numerical_tests": "In tests on about ten chalcogenide cells, another k-point moved the value at 300 K by up to 4%, and the recommended 500 eV by about 1% at most. Leaving out the Born charges' forces lowered it by 2 to 6%. VASP's force constants, with our own sum, gave 7% more in one cell. Twice the atoms moved GeSe₂'s by −1 ± 3%.", "cautions": ["Some of these results are doubtful; see the notes after them."], "at_300_k_w_per_m_k": 0.158, "its_standard_error_over_the_cells": 0.002, "by_cell_at_300_k_w_per_m_k": {"1": 0.158, "2": 0.152, "3": 0.155, "4": 0.158, "5": 0.165, "6": 0.158}, "thermal_diffusivity_at_300_k_mm2_per_s": 0.125, "by_temperature_w_per_m_k": {"100 K": 0.147, "150 K": 0.153, "200 K": 0.156, "250 K": 0.157, "300 K": 0.158, "400 K": 0.158, "500 K": 0.159, "600 K": 0.159}, "notes_on_the_results": {"cautions": ["In cell 5, some interpolated modes away from Γ are imaginary, and are left out."]}}, "minimum_thermal_conductivity": {"method": "Cahill and Pohl's formula, for comparison, with the speeds of sound from Voigt's averages of VASP's r²SCAN+rVV10 elastic constants. For those a learned potential proposed how the ions follow a strain.", "known_error": "It reads high. For about 35 chalcogenides, the value at 300 K was a median 1.3 times the measured one, and 1.1 to 2.1 for eight in ten. Such cells' Young's moduli average about 14% under the measured ones, so the speeds are probably a little low.", "longitudinal_and_transverse_speeds_km_per_s": [2.59, 1.39], "at_300_k_w_per_m_k": 0.29, "at_high_temperature_w_per_m_k": 0.3}, "thermodynamics": {"method": "Our harmonic sums over the same r²SCAN+rVV10 modes of our DFT code, at constant volume.", "known_error": "They weren't checked against measurements. They leave out anharmonicity, expansion, the glass transition and the configurational entropy.", "heat_capacity_j_per_g_k": {"100 K": 0.184, "150 K": 0.206, "200 K": 0.216, "250 K": 0.22, "300 K": 0.223, "400 K": 0.226, "500 K": 0.227, "600 K": 0.228}, "vibrational_entropy_at_300_k_j_per_k_and_mole_of_atoms": 46.9, "zero_point_energy_mev_per_atom": 19.8}, "vibrations": {"method": "Our sums over the same harmonic r²SCAN+rVV10 modes and Allen–Feldman diffusivities of our DFT code, with the cells pooled. A participation ratio is 1 where all atoms share a mode's energy equally.", "known_error": "They weren't checked against measurements. In four cells of various glasses, VASP's wavenumbers agreed within about 5 cm⁻¹ (root mean square). So small a cell describes the lowest band poorly, and overstates a localised mode's participation ratio.", "columns": ["per cent of the modes", "their mean diffusivity in mm²/s", "per cent of the conductivity at 300 K", "their mean participation ratio at Γ", "per cent of the infrared intensity at Γ, by the Born charges of cell 3"], "by_wavenumber_per_cm": {"0 to 20": [2.2, 0.591, 10.5, 0.32, 0.1], "20 to 40": [11.1, 0.293, 26.7, 0.47, 2.9], "40 to 60": [16.1, 0.204, 26.9, 0.5, 5.2], "60 to 80": [13.6, 0.143, 15.9, 0.47, 6.5], "80 to 100": [8.3, 0.087, 5.9, 0.3, 7.4], "100 to 120": [7.9, 0.061, 3.9, 0.25, 16.9], "120 to 140": [8.3, 0.049, 3.2, 0.23, 15.8], "140 to 160": [10.3, 0.045, 3.6, 0.24, 20.4], "160 to 180": [9.5, 0.035, 2.6, 0.19, 13.3], "180 to 200": [5.9, 0.015, 0.7, 0.09, 7.0], "200 to 220": [3.3, 0.007, 0.2, 0.04, 1.8], "220 to 240": [2.6, 0.004, 0.1, 0.04, 2.3], "240 to 260": [0.6, 0.0, 0.0, 0.03, 0.2], "260 to 280": [0.4, 0.0, 0.0, 0.02, 0.1]}}, "notes_on_the_results": {"remarks": ["2 of the 6 melts showed Bragg peaks at first, and ended amorphous only when cooled again, faster."]}, "run_times": ["r²SCAN+rVV10 relaxation, perturbation theory and Allen–Feldman sums in our DFT code, 5 runs (100 atoms): 979 to 1,848 s each on 16 vCPUs (AMD EPYC).", "r²SCAN+rVV10 relaxation, perturbation theory with a field and Allen–Feldman sums in our DFT code (100 atoms): 1,255 s on 16 vCPUs (AMD EPYC)."]}